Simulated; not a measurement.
{"formula": "Mg2FeNbO6", "space_group": "R3", "property": "surface energy and band edges", "of": {"face": "(0 1 -1 5)", "terminations": ["O, with FeO at 0.35 Å beneath it as cut", "O, with Mg at 0.42 Å and NbO at 0.52 Å beneath it as cut"]}, "method": {"name": "r²SCAN+U (U = 2.5 eV on Fe) on a slab", "program": "dft"}, "notes": ["The cut breaks 11.1 Mg–O (2.06 to 2.18 Å), 6.7 Fe–O (1.93 to 2.19 Å) and 4.4 Nb–O (2.10 Å) bonds per nm², for the two new faces together.", "The slab's two sides differ, so its energy and stress are their means, and any pair of numbers is in the order of the terminations.", "With a U, the d or f electrons at a face may have several states, and no other was sought.", "The slab is bare and stoichiometric. A learned potential (PET-OMat) chose its cut.", "The remaining notes are on the crystal's structure and ground state.", "In our tests on oxides, the gap in r²SCAN with a U missed measured ones by 0.5 eV on average, and was about as often too wide as too narrow.", "r²SCAN+U can choose the wrong magnetic order, or give one to a crystal that really has none."], "caution": "Some of these results are doubtful; see the notes after them.", "structure": {"cell": {"a": 5.14, "c": 13.893}, "sites": [["Mg", "3a", 0, 0, 0], ["Mg", "3a", 0, 0, 0.4965], ["Fe", "3a", 0, 0, 0.7126], ["Nb", "3a", 0, 0, 0.2086], ["O", "9b", 0.0366, 0.3481, 0.2705], ["O", "9b", 0.0411, 0.6827, 0.7724]], "relaxed_in": "r²SCAN+U (U = 2.5 eV on Fe)", "starting_structure": "a calculated one from the Alexandria database", "slab": {"atoms": 160, "thickness_A": 18.9, "surface_cell": {"a": 5.14, "b": 17.49, "gamma": 90.0}}}, "values": {"mean_surface_energy_J_per_m2": null, "ionisation_energy_eV": null, "electron_affinity_eV": null}, "ground_state": {"method": "r²SCAN+U", "program": "dft", "energy_above_hull_meV_per_atom": 33, "magnetic_order": "antiferromagnetic"}, "notes_on_the_results": {"notes": ["As cut, the slab has an electric field inside, from a polar cut or from charge that passes between its sides, and it wasn't relaxed. Another termination of this face needn't have one. Such a field tilts a slab's levels, and makes its energy depend on its thickness. So its figures are unreliable, and none is given as a value."], "on_the_method": {"known_error": "None applies, since it gives no value."}}, "run_times": {"this_property": ["The learned potential PET-OMat, first guess at the structure, which DFT may not use (20 atoms): 8 s on 4 vCPUs (AMD EPYC).", "The learned potential PET-OMat, screening and relaxations of candidate slabs, 8 runs: from 9 s (at most 96 atoms) to 8.7 min (at most 200 atoms, 7 faces) on 16 vCPUs (AMD EPYC), summing to 25 min.", "r²SCAN+U single point, 21 runs (spin-polarised): from 8 s (20 atoms, 90 k-points) to 23 min (100 atoms, 55 k-points, cell with vacuum) on 16 vCPUs, summing to 94 min.", "r²SCAN+U single point, 3 runs (20 atoms, spin-polarised): from 28 s (48 k-points) to 74 s (56 k-points) on 4 vCPUs (Intel Xeon), summing to 2.4 min.", "r²SCAN+U single point (160 atoms, 44 k-points, spin-polarised, cell with vacuum): 27 min on 32 vCPUs (Intel Xeon).", "r²SCAN+U relaxation in a fixed cell, 2 runs (4 k-points, spin-polarised, cell with vacuum): 2.3 min (80 atoms, 6 steps) and 2.7 min (120 atoms, 8 steps) on 16 vCPUs (Intel Xeon).", "r²SCAN+U single point with band energies (120 atoms, 9 k-points, bands at 17 k-points, spin-polarised, cell with vacuum): 7.3 min on 16 vCPUs (Intel Xeon).", "r²SCAN+U single point with band energies (20 atoms, 32 k-points, bands at 1 k-point, spin-polarised): 12 s on 4 vCPUs (Intel Xeon).", "HSE06 single point with band energies (20 atoms, 32 k-points, bands at 5 k-points, spin-polarised): 2.1 min on 16 vCPUs (AMD EPYC).", "HSE06 single point (80 atoms, 4 k-points, spin-polarised, cell with vacuum): 7.2 min on 16 vCPUs (Intel Xeon).", "Together these used 52 vCPU-hours.", "These runs were for 7 cuts of its faces together."]}}